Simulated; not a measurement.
{"formula": "Sr2NbN3", "space_group": "C2/c", "property": "point defect", "of": {"defect": "C on N's site", "site": ["N", "4e", 0, 0.5874, 0.25]}, "method": {"name": "r²SCAN supercell at one k-point, searched from several starting structures in PBEsol, relaxed in VASP, given its energies by single points in our DFT code, corrected for its size, and set against HSE06's band edges", "program": "VASP 6.6.1 for the supercells' structures, with our DFT code for their energies, our DFT code for the band edges and the permittivity, and pydefect 0.10.1 for the correction", "known_error": "Twenty-four acceptors' levels were 0.26 eV from measured ones on average, and mostly too deep; formation energies were 0.5 eV off for Schottky and Frenkel pairs, nearly all in halides, and a like calculation of neutral oxygen vacancies was 0.8 eV off. All those tests but the oxygen vacancies' had VASP's energies for the supercells, and not our DFT code's. The cells weren't relaxed again in our DFT code, which would usually change the energies only slightly. A capture's relaxation and emission peak are more sensitive to that."}, "notes": ["The remaining notes are on the crystal's structure and ground state.", "The gap in r²SCAN is typically 20 to 30% too narrow, by our tests."], "caution": "Some of these results are doubtful; see the notes after them.", "structure": {"cell": {"a": 6.022, "b": 11.237, "c": 12.567, "beta": 92.53}, "sites": [["Sr", "8f", 0.2301, 0.1157, 0.4227], ["Sr", "8f", 0.2414, 0.2017, 0.8578], ["Nb", "8f", 0.2333, 0.4987, 0.3368], ["N", "4e", 0, 0.5874, 0.25], ["N", "4e", 0, 0.998, 0.25], ["N", "8f", 0.1669, 0.338, 0.3749], ["N", "8f", 0.2097, 0.0929, 0.0406]], "relaxed_in": "r²SCAN", "starting_structure": "a calculated one from the Materials Project"}, "values": {"host_band_gap_eV": 3.36, "stable_charges": null, "transition_levels": [{"charges": "+3/+2", "above_valence_band_eV": null, "below_conduction_band_eV": null}, {"charges": "+2/+1", "above_valence_band_eV": null, "below_conduction_band_eV": null}, {"charges": "+1/-1", "above_valence_band_eV": null, "below_conduction_band_eV": null}], "formation_energy_with_fermi_level_at_valence_band_top_eV": {"+3": null, "+2": null, "+1": null, "0": 1.88, "-1": 2.82}, "formation_energy_with_fermi_level_in_mid_gap_eV": 1.14, "growth_for_these_energies": {"favours_the_defect": "most", "chemical_potentials_from_elements_at_0_K_eV": {"C": -0.29, "N": -2.24}, "in_equilibrium_with": ["elemental Sr", "solid Nb₆C₅ from the Materials Project", "solid Sr₂C₃ from our own calculations"]}, "unpaired_electrons": {"+3": null, "+2": null, "+1": 0, "-1": 0}, "capture_of_a_carrier": {"charge_before": 0, "captures": "electron", "zero_phonon_line_eV": 2.42, "relaxation_energy_eV": 0.36, "mean_phonon_energy_meV": 68, "huang_rhys_factor": null, "classical_barrier_to_nonradiative_capture_eV": null, "emission_peak_if_radiative_eV": 2.06, "emission_width_at_300_K_eV": 0.39}}, "ground_state": {"method": "r²SCAN", "program": "our DFT code", "energy_above_hull_meV_per_atom": 0, "magnetic_order": "none"}, "notes_on_the_results": {"notes": ["Charges from +3 to −1 were calculated, in a supercell of 72 atoms whose images lie 10.6 Å apart. There, at one mean-value k-point, away from Γ, VASP relaxed 21 defect structures with PBEsol, and then, with r²SCAN, the best at each charge that the defect held. A relaxation stops, often at its first step in the second functional, once it is predicted to gain under 4 meV more in the first or 8 meV in the second, and that gain is counted. One that runs out of steps may have up to 50 meV left. The size correction (after Kumagai and Oba) uses a static permittivity of 13.2 to 16.3 by axis. Of three sites it is on the one that is lowest at a charge of −1, by 0.06 and 0.64 eV in PBEsol. Its other charges were started only there, and on another site its levels may differ. Of the four sites that N has, only three were calculated.", "Aligned by the mean electrostatic potential, HSE06's valence-band top lies 0.47 eV below r²SCAN's, and its conduction-band bottom 0.20 eV above r²SCAN's, whose gap is 2.68 eV with the supercell's settings. Unless it is said below, a deep level stays put while those edges move, so its depth changes by that edge's shift.", "The formation energies and levels are from single points in our DFT code with r²SCAN, at the same k-point, on the structures that VASP relaxed: the perfect cell's and the defect's at charges of +3, +2, +1, 0 and −1, and also as the trapped hole distorts it. The elements' energies are our DFT code's too, as the chemical potentials are. The structures, the spins, the orbitals that decide which states count and the relaxation that follows a capture are VASP's. So are r²SCAN's own gap and band edges above, and the energy by which the perfect crystal traps a carrier, which therefore compares only roughly with the energies here.", "At a charge of −1, it has 2 Nb at 2.06 Å and 2 Sr at 2.78 Å, where N had 2 Nb at 2.01 Å and 2 Sr at 2.79 Å. At a charge of +2, with one unpaired electron and 65% of the atoms' spin on one N, one C and one Nb, it has 1 N at 1.33 Å and 2 Nb at 2.05 to 2.20 Å, where N had 2 Nb at 2.01 Å, and lies 0.5 Å off the site, and 2 N atoms have moved 1.2 to 1.4 Å towards the defect's site. At a charge of +3, it has 1 N at 1.29 Å and 1 Nb at 2.18 Å, where N had 2 Nb at 2.01 Å (of which 1 Nb is now 2.38 Å away), and lies 0.6 Å off the site, and 2 N atoms have moved 1.1 to 1.5 Å towards the defect's site.", "At a charge of 0 the defect can capture an electron from the conduction-band bottom, which frees 2.42 eV. The atoms then move, by 1.7 amu^½ Å in mass-weighted distance, and give 0.36 eV to phonons, so the emission peaks at 2.06 eV. Of that relaxation, 0.18 eV is the correction for the cell's size, mostly for the ions' polarisation beyond it. The motion and its forces are only those within the cell. By the forces that set off that motion, the phonons' mean energy is 68 meV. That makes the band 0.37 eV wide at half its height in the cold, and 0.39 eV at 300 K. The classical barrier to capture and the Huang–Rhys factor are too sensitive to the small forces that were left on the initial structure to be given. Any error in HSE06's gap passes into these energies. This capture is at the level (0/−1), 0.94 eV above the valence-band top and 2.42 eV below the conduction-band bottom. That isn't among the levels above, since the state at a charge of 0 misses being stable by 0.25 eV where it comes nearest. In that state, with one unpaired electron and 34% of the atoms' spin on one C, it has 2 Nb at 2.09 Å and 2 Sr at 2.81 Å, where N had 2 Nb at 2.01 Å and 2 Sr at 2.79 Å. Stiff modes rule the phonons' mean energy, so a Huang–Rhys factor made from it would be a lower bound. The electron is taken from its band's edge, though by this method it first traps itself in this crystal, by perhaps 0.20 eV, which would lower the zero-phonon line by as much. In our tests in GaN, this method's emission peaks were 0.15 to 0.9 eV too low.", "The spin isn't settled, since with two unpaired electrons the charge of +3 lies only about 0.03 eV higher than with none.", "Where this defect's charge is +3 or +1, an atom has left its site, or a carrier lies some way off, so the defect has no clear centre. The size correction's point charge is then put at whichever of several places, among the defect's parts, makes the correction largest. One point charge describes so extended a defect only roughly, so those energies and their levels are less sure.", "The closed shell at a charge of +1 came out unstable beside a stable open one, from whose structure it wasn't started. So a lower form or spin of it may have been missed, and its energy and levels aren't settled.", "These numbers aren't settled, and are only for information. With the Fermi level at the valence-band top, the formation energy came out at 0.86 eV at a charge of +1.", "N₂ is taken as no richer than at 1000 K and 1 bar, and all else is at 0 K. With the Fermi level near enough to the valence-band top, or less than 0.54 eV below the conduction-band bottom, its energy is below zero, so it would form until it had pushed the Fermi level back.", "Its structure at a charge of +1 isn't described here, and may differ by bonds that are broken or made. Each charge's spin was chosen at a k-point that splits degenerate levels, and in PBEsol unless another came close there, so a higher one may be the true one. Only the nearest neighbours are listed, so longer bonds may be left out. HSE06 often makes so wide a gap too narrow, by a few tenths of an eV or, in the widest, by over 2 eV, so levels may lie further from one edge or both than is given, and one just inside the true gap may be missed. The edges' error also passes into the formation energies of charged states, and of those with a shallow or localised carrier.", "With two or more holes, this defect may have a lower structure than the search found, since the atoms around it can then bond or move in more ways than were tried. So the values that this is likeliest to change aren't given, and the others are for the structures that were found.", "The remaining notes are on the crystal's structure and ground state.", "Learned potentials relaxed some other structures of this formula and put them higher, and DFT didn't calculate them, so one may still be lower."]}, "run_times": {"this_property": ["Our DFT code, r²SCAN single point (24 atoms, 24 k-points): 12 s on 4 vCPUs (AMD EPYC).", "Our DFT code, HSE06 single point with band energies (24 atoms, 24 k-points, bands at 6 k-points): 3.8 min on 16 vCPUs (AMD EPYC).", "Our DFT code, r²SCAN single point with band energies (24 atoms, 50 k-points, bands at 4 k-points): 10 s on 16 vCPUs (AMD EPYC).", "Our DFT code, r²SCAN DFPT Γ-point phonons, permittivity and Born charges with their ground state (24 atoms, 40 k-points, further k-points of its own for the field's response): 2.0 min on 16 vCPUs (AMD EPYC).", "pydefect, finite-size charge corrections, 32 runs: 2 to 5 s each on 4 vCPUs (AMD EPYC), summing to 94 s.", "Our DFT code, r²SCAN single point, 7 runs (72 atoms, 1 k-point): from 23 s to 70 s (spin-polarised) on 4 vCPUs (Intel Xeon), summing to 5.2 min.", "Our DFT code, r²SCAN single point with band energies (24 atoms, 50 k-points, bands at 13 k-points): 33 s on 4 vCPUs (Intel Xeon).", "Its runs, timed or not, include those on the perfect crystal, and any on an element, but not those behind its hull of competing phases."]}}